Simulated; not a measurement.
{"formula": "Li4Ce3Ge4", "space_group": "Immm", "property": "band gap", "method": {"name": "HSE06, without phonons or spin–orbit coupling", "program": "dft", "known_error": "In our tests HSE06 closed several narrow gaps, of up to 0.3 eV, and an optical one of 0.75 eV. A zero can also be false where the real crystal has a lower symmetry."}, "notes": ["The remaining notes are on the crystal's structure and ground state.", "r²SCAN leaves the 4f electron of trivalent Ce at the Fermi level, which can make an insulator a metal. A partly filled 4f shell has several states in r²SCAN, and a calculation can end in one that is up to 0.1 eV per atom above the lowest.", "r²SCAN can give a metal moments that are too large, or that the real one lacks, and can choose the wrong order."], "caution": "The crystal's structure or ground state is in some doubt; see the notes after the results.", "structure": {"cell": {"a": 4.458, "b": 6.872, "c": 14.715}, "sites": [["Li", "8l", 0, 0.3102, 0.3291], ["Ce", "2a", 0, 0, 0], ["Ce", "4j", 0.5, 0, 0.3672], ["Ge", "4h", 0, 0.1831, 0.5], ["Ge", "4i", 0, 0, 0.213]], "relaxed_in": "r²SCAN", "starting_structure": "a measured one from the Crystallography Open Database"}, "values": {"band_gap_eV": 0.0}, "ground_state": {"method": "r²SCAN", "program": "dft", "energy_above_hull_meV_per_atom": 0, "band_gap_eV": 0.0, "magnetic_order": "antiferromagnetic", "kind_of_order_is_decided_in_this_method": false}, "notes_on_the_results": {"notes": ["The remaining notes are on the crystal's structure and ground state.", "The magnetic order is undecided, since the lowest states are too close to rank with confidence.", "The magnetic order is in doubt, since the runs that ranked the orders may have filled the orbitals differently.", "In its magnetic order, a distortion shifts atoms by up to 0.02 Å, which is averaged out in the structure that is given."]}, "run_times": {"this_property": ["HSE06 single point with band energies (22 atoms, 36 k-points, bands at 14 k-points, spin-polarised): 2.1 h on 32 vCPUs (AMD EPYC).", "PBEsol+U single point, with its SCF unconverged, 2 runs (22 atoms, 8 k-points, spin-polarised): 8.2 to 17 min each on 4 vCPUs (AMD EPYC).", "PBEsol+U single point, with its SCF unconverged (22 atoms, 8 k-points, spin-polarised): 10 min on 16 vCPUs (AMD EPYC).", "HSE06 single point, with its SCF unconverged, 2 runs (22 atoms, 36 k-points, spin-polarised): 4.2 to 5.2 min each on 32 vCPUs (AMD EPYC).", "Together these used 78 vCPU-hours."]}}